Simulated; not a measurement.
{"formula": "Ca2Mg(CO3)3", "space_group": "P31c", "property": "spin–orbit splittings at the band edges", "method": {"name": "r²SCAN with spin–orbit coupling", "program": "dft", "known_error": "In our tests on 11 semiconductors with no atom heavier than tellurium, r²SCAN's split-off energies were typically 5% under the measured ones (in Carrier and Wei, arXiv:cond-mat/0403409), while its gaps are usually too narrow, and its spin splittings have had only one test against measurement (Sakano et al., arXiv:1205.3005)."}, "notes": ["The bands, and so the gap, were made self-consistent with spin–orbit coupling, with no atom moved.", "Coordinates of k are in the reciprocal axes of the conventional cell.", "The remaining notes are on the crystal's structure and ground state.", "The gap in r²SCAN is typically 20 to 30% too narrow, by our tests."], "structure": {"cell": {"a": 4.843, "c": 16.598}, "sites": [["Ca", "2a", 0, 0, 0], ["Ca", "2b", "1/3", "2/3", 0.1816], ["Mg", "2b", "1/3", "2/3", 0.8394], ["C", "2a", 0, 0, 0.2667], ["C", "2b", "1/3", "2/3", 0.4115], ["C", "2b", "1/3", "2/3", 0.5936], ["O", "6c", 0.0389, 0.2827, 0.7657], ["O", "6c", 0.0516, 0.6305, 0.4129], ["O", "6c", 0.0725, 0.6752, 0.5933]], "relaxed_in": "r²SCAN", "starting_structure": "a calculated one from the Materials Project"}, "values": {"r²SCAN_gap_without_the_coupling_eV": 5.36, "r²SCAN_gap_with_the_coupling_eV": 5.36, "valence_top_at": "near k = (0.33, 0.33, 0.38)", "conduction_bottom_at": "Γ", "valence_spin_splitting_meV": 0, "conduction_spin_splitting_meV": 0, "conduction_spin_splitting_coefficient_α_eV_Å": "under 0.05"}, "ground_state": {"method": "r²SCAN", "program": "dft", "energy_above_hull_meV_per_atom": 12, "magnetic_order": "none"}, "notes_on_the_results": {"notes": ["Without the coupling, neither edge is a threefold level that lies clear of the other bands, so no split-off energy is given.", "Spins at the valence edge: the band's two branches lie within 1 meV of each other. The edge is a valley away from the k-points at which time reversal makes them meet, so it has no linear coefficient.", "Spins at the conduction edge: the band's two branches lie within 1 meV of each other. Near Γ they have no splitting that is linear in k, or one with a coefficient under 0.05 eV Å."]}, "run_times": {"this_property": ["r²SCAN+SOC single point with band energies (30 atoms, 48 k-points, with a search for the band edges over many further k-points): 98 s on 16 vCPUs (AMD EPYC)."]}}